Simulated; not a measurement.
{"formula": "LiLa4CoO8", "space_group": "Cmmm", "property": "band gap and magnetic moments under pressure", "method": {"name": "r²SCAN+U (U = 2.3 eV on Co), from cells of slightly less and more volume with the shape and atoms relaxed, at 0 K", "program": "dft", "known_error": "In our tests of r²SCAN on nine mostly stiff crystals without moments, the gap's dE/d ln V was on average 1.0 eV from the measured one and its dE/dP 7 meV per GPa, though a soft crystal's error per GPa can be many times that, and those tests say nothing of a magnet's slopes."}, "notes": ["The remaining notes are on the crystal's structure and ground state.", "In our tests on oxides, the gap in r²SCAN with a U missed measured ones by 0.5 eV on average, and was about as often too wide as too narrow.", "r²SCAN+U can choose the wrong magnetic order, or give one to a crystal that really has none."], "caution": "Some of these results are doubtful; see the notes after them.", "values": {"gap_slope_with_pressure_meV_per_GPa": 10.3, "gap_slope_with_log_volume_eV": -1.55, "least_direct_gap_slope_with_log_volume_eV": -1.74, "log_moment_slope_with_log_volume": 0.27, "hydrostatic_bulk_modulus_GPa": 151}, "structure": {"cell": {"a": 5.301, "b": 12.978, "c": 5.304}, "sites": [["Li", "2a", 0, 0, 0], ["La", "4i", 0, 0.3619, 0], ["La", "4j", 0, 0.1373, 0.5], ["Co", "2c", 0.5, 0, 0.5], ["O", "4i", 0, 0.1804, 0], ["O", "4j", 0, 0.3212, 0.5], ["O", "8o", 0.2546, 0, 0.2556]], "relaxed_in": "r²SCAN+U (U = 2.3 eV on Co)", "starting_structure": "a calculated one from the Materials Project"}, "ground_state": {"method": "r²SCAN+U", "program": "dft", "energy_above_hull_meV_per_atom": 0, "band_gap_eV": 2.32, "magnetic_order": "antiferromagnetic"}, "notes_on_the_results": {"notes": ["With 2% less and more volume (steps of 0.02 in ln V), and the shape and atoms relaxed, in the same magnetic order, the pressure changes by +3.16 and −2.88 GPa, which is a bulk modulus of 151 GPa. Each 1% of volume changes a by 0.37%, b by 0.26% and c by 0.37%.", "The r²SCAN+U gap changes by +32 meV when squeezed and by −30 meV when stretched, so dE/d ln V is −1.55 eV and dE/dP is 10.3 meV per GPa.", "The least direct gap changes by +36 meV when squeezed and by −34 meV when stretched, so its dE/d ln V is −1.74 eV and its dE/dP is 11.5 meV per GPa.", "The integral of the spin density's size, which is 0.16 μB per atom, changes by −0.53% when squeezed and by +0.55% when stretched, so d ln m/d ln V is 0.27.", "Its elastic constants give a hydrostatic bulk modulus of 143 GPa instead, so the modulus and any slopes are rough."]}, "run_times": {"this_property": ["r²SCAN+U relaxation in a fixed cell, 7 runs (28 atoms, 120 k-points, spin-polarised): from 46 s (3 steps) to 93 s (5 steps) on 16 vCPUs (AMD EPYC), summing to 7.5 min.", "r²SCAN+U single point with band energies, 3 runs (28 atoms, 120 k-points, spin-polarised): from 34 s (bands at 31 k-points) to 41 s (bands at 50 k-points) on 16 vCPUs (AMD EPYC), summing to 1.9 min.", "Together these used 2.5 vCPU-hours."]}}